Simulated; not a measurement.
{"formula": "Fe2MnSi", "space_group": "Fm-3m", "property": "formation and cohesive energy", "units": {"formation energy": "eV per atom", "cohesive energy": "eV per atom"}, "notes": ["These energies are for 0 K, without zero-point motion, and without spin–orbit coupling unless their method names it.", "The starting structure is a calculated one from the Materials Project, with 4 atoms in the primitive cell.", "Each ground state has the lowest of a few collinear magnetic orders, which needn't be the real crystal's.", "A method without structure_from relaxed the crystal itself. Its time sums all of its runs on this crystal, with any search of magnetic orders. A method with structure_from starts from that ground state, whose runs its time leaves out, and so does one with relaxed_again_from, which then relaxes the crystal by its own method. Runs on elements and free atoms, which many crystals share, are mostly left out too. Machines differ, so like runs' times can differ severalfold. K-points are counted before symmetry."], "calculated": {"learned potentials": [{"method": "MACE-MPA-0 (a learned potential that was trained on PBE), at its own relaxed structure and not DFT's", "program": "UPET 0.3.1; MACE 0.3.16; ASE 3.30", "values": {"formation energy": -0.321}, "vCPU_hours": 0.59, "longest_run": "The learned potentials MACE-MPA-0, PET-MAD, PET-OMat and PET-OMATPES, relaxation in each (18 atoms): 32 s on 4 vCPUs (Intel Xeon)", "time_is_shared_with": ["PET-OMATPES", "PET-OMat"]}, {"method": "PET-OMat (a learned potential that was trained on PBE), at its own relaxed structure and not DFT's", "program": "UPET 0.3.1; MACE 0.3.16; ASE 3.30", "values": {"formation energy": -0.338}, "vCPU_hours": 0.59, "longest_run": "The learned potentials MACE-MPA-0, PET-MAD, PET-OMat and PET-OMATPES, relaxation in each (18 atoms): 32 s on 4 vCPUs (Intel Xeon)", "time_is_shared_with": ["PET-OMATPES", "MACE-MPA-0"]}, {"method": "PET-OMATPES (a learned potential that was trained on r²SCAN), at its own relaxed structure and not DFT's", "program": "UPET 0.3.1; MACE 0.3.16; ASE 3.30", "values": {"formation energy": -0.176}, "vCPU_hours": 0.59, "longest_run": "The learned potentials MACE-MPA-0, PET-MAD, PET-OMat and PET-OMATPES, relaxation in each (18 atoms): 32 s on 4 vCPUs (Intel Xeon)", "time_is_shared_with": ["PET-OMat", "MACE-MPA-0"], "notes_on_the_results": {"notes": ["In our tests against r²SCAN, PET-OMATPES's formation energies were typically 0.05 eV too low for each Mn (with a scatter of 0.07) and 0.1 eV too high for each Fe (with a scatter of 0.15)."]}}], "the local density approximation": [{"method": "LDA", "program": "our DFT code", "notes": ["Its PAW files were made for PBE, and in tests two programs' LDA formation energies typically differed by 0.01 eV per atom, and by 0.02 in oxides."], "values": {"formation energy": -0.328}, "magnetic_order": "antiferromagnetic", "vCPU_hours": 0.38, "longest_run": "Our DFT code, LDA relaxation (4 atoms, 18×18×18 k-mesh, spin-polarised, 5 steps): 18 s on 4 vCPUs (Intel Xeon)"}], "GGAs": [{"method": "AM05", "program": "VASP 6.6.1", "values": {"formation energy": -0.415}, "magnetic_order": "antiferromagnetic", "notes_on_the_results": {"notes": ["Its formation energy is from hcp Fe (space group P6_3/mmc, antiferromagnetic in AM05, unlike the real metal; AM05 puts this form 46 meV per atom lower than bcc Fe), fcc Mn (space group Fm-3m, not its usual form) and Si (space group Fd-3m)."]}}, {"method": "BLYP", "program": "our DFT code", "values": {"formation energy": -0.167}, "magnetic_order": "antiferromagnetic", "vCPU_hours": 0.48, "longest_run": "Our DFT code, BLYP single point (8 atoms, 512 k-points, spin-polarised, light settings): 25 s on 4 vCPUs (Intel Xeon)"}, {"method": "PBE", "program": "VASP 6.6.1", "values": {"formation energy": -0.336}, "magnetic_order": "antiferromagnetic"}, {"method": "PBE", "program": "our DFT code", "values": {"formation energy": -0.335}, "magnetic_order": "antiferromagnetic", "vCPU_hours": 0.75, "longest_run": "Our DFT code, PBE single point with band energies (8 atoms, 2,916 k-points, bands at 266 k-points, spin-polarised): 55 s on 16 vCPUs (Intel Xeon)"}, {"method": "PBEsol", "program": "our DFT code", "values": {"formation energy": -0.376}, "magnetic_order": "antiferromagnetic", "vCPU_hours": 0.42, "longest_run": "Our DFT code, PBEsol relaxation (8 atoms, 392 k-points, spin-polarised, 10 steps): 21 s on 4 vCPUs (Intel Xeon)", "notes_on_the_results": {"notes": ["Its formation energy is from hcp Fe (space group P6_3/mmc, antiferromagnetic in PBEsol, unlike the real metal; PBEsol puts this form 37 meV per atom lower than bcc Fe), α-Mn (space group I-43m, taken as ferrimagnetic, unlike the real metal) and Si (space group Fd-3m)."]}}, {"method": "PBEsol", "program": "VASP 6.6.1", "values": {"formation energy": -0.376}, "magnetic_order": "antiferromagnetic", "notes_on_the_results": {"notes": ["Its formation energy is from hcp Fe (space group P6_3/mmc, antiferromagnetic in PBEsol, unlike the real metal; PBEsol puts this form 36 meV per atom lower than bcc Fe), α-Mn (space group I-43m, taken as ferrimagnetic, unlike the real metal) and Si (space group Fd-3m)."]}}, {"method": "revPBE", "program": "our DFT code", "values": {"formation energy": -0.313}, "magnetic_order": "antiferromagnetic", "vCPU_hours": 0.51, "longest_run": "Our DFT code, revPBE single point (8 atoms, 2,916 k-points, spin-polarised): 27 s on 16 vCPUs (Intel Xeon)"}, {"method": "RPBE", "program": "our DFT code", "values": {"formation energy": -0.304}, "magnetic_order": "antiferromagnetic", "vCPU_hours": 0.4, "longest_run": "Our DFT code, RPBE single point (8 atoms, 512 k-points, spin-polarised, light settings): 24 s on 4 vCPUs (Intel Xeon)"}], "GGAs with dispersion forces": [{"method": "BEEF-vdW", "program": "VASP 6.6.1", "values": {"formation energy": -0.307}, "magnetic_order": "antiferromagnetic"}, {"method": "optB88-vdW", "program": "VASP 6.6.1", "values": {"formation energy": -0.291}, "magnetic_order": "antiferromagnetic"}, {"method": "PBE+D3", "program": "our DFT code", "values": {"formation energy": -0.422}, "magnetic_order": "antiferromagnetic", "vCPU_hours": 0.49, "longest_run": "Our DFT code, PBE+D3 single point (8 atoms, 512 k-points, spin-polarised, light settings): 20 s on 4 vCPUs (Intel Xeon)"}, {"method": "rev-vdW-DF2", "program": "VASP 6.6.1", "values": {"formation energy": -0.348}, "magnetic_order": "antiferromagnetic"}, {"method": "revPBE+D3", "program": "our DFT code", "values": {"formation energy": -0.466}, "magnetic_order": "antiferromagnetic", "vCPU_hours": 0.7, "longest_run": "Our DFT code, revPBE+D3 relaxation (8 atoms, 490 k-points, spin-polarised, 9 steps): 54 s on 4 vCPUs (Intel Xeon)"}, {"method": "rVV10", "program": "VASP 6.6.1", "values": {"formation energy": -0.3}, "magnetic_order": "antiferromagnetic"}, {"method": "vdW-DF-cx", "program": "VASP 6.6.1", "values": {"formation energy": -0.382}, "magnetic_order": "antiferromagnetic", "notes_on_the_results": {"notes": ["Its formation energy is from ferromagnetic bcc Fe (space group Im-3m), antiferromagnetic fcc Mn (space group Fm-3m, not its usual form) and Si (space group Fd-3m)."]}}, {"method": "vdW-DF2", "program": "VASP 6.6.1", "values": {"formation energy": -0.148}, "magnetic_order": "antiferromagnetic"}, {"method": "vdW-DF3-opt2", "program": "VASP 6.6.1", "values": {"formation energy": -0.354}, "magnetic_order": "antiferromagnetic", "notes_on_the_results": {"notes": ["Its formation energy is from ferromagnetic bcc Fe (space group Im-3m), antiferromagnetic fcc Mn (space group Fm-3m, not its usual form) and Si (space group Fd-3m)."]}}, {"method": "BEEF-vdW, with its ensemble's spread", "program": "VASP 6.6.1", "relaxed_again_from": "r²SCAN", "magnetic_order_of_its_ground_state": "antiferromagnetic", "uncertainty_of_the_calculation": {"formation energy": 0.11}, "values": {"formation energy": -0.306}}], "meta-GGAs": [{"method": "LAK", "program": "VASP 6.6.1", "values": {"formation energy": -0.025}, "magnetic_order": "ferromagnetic", "notes_on_the_results": {"notes": ["Its relaxed structure has space group I4/mmm."]}}, {"method": "MS2", "program": "VASP 6.6.1", "notes": ["In our tests on magnetic metals, MS2's runs in VASP on one structure settled in states up to 0.17 eV per atom apart."], "values": {"formation energy": -0.343}, "magnetic_order": "antiferromagnetic, undecided", "notes_on_the_results": {"notes": ["Its relaxed structure has space group I4/mmm, to within 0.1 Å.", "Its formation energy is from ferromagnetic bcc Fe (space group Im-3m), antiferromagnetic distorted δ-Mn (space group I4/mmm, not its usual form) and Si (space group Fd-3m)."]}}, {"method": "OFR2", "program": "VASP 6.6.1", "notes": ["In our tests this functional took one or more elements, which it isn't run on, to energies that seem too low by over 0.1 eV per atom. A compound could do the same."], "values": {"formation energy": -0.337}, "magnetic_order": "antiferromagnetic"}, {"method": "revTPSS", "program": "VASP 6.6.1", "notes": ["In our tests this functional took one or more elements, which it isn't run on, to energies that seem too low by over 0.1 eV per atom. A compound could do the same."], "values": {"formation energy": -0.434}, "magnetic_order": "antiferromagnetic"}, {"method": "r²SCAN", "program": "our DFT code", "values": {"formation energy": -0.18, "cohesive energy": 4.49}, "magnetic_order": "antiferromagnetic", "vCPU_hours": 0.89, "H100_GPU_hours": 0.0077, "longest_run": "Our DFT code, r²SCAN single point (8 atoms, 972 k-points, spin-polarised): 5.0 min on 4 vCPUs (AMD EPYC 7R43)", "notes_on_the_results": {"notes": ["Its formation energy is from ferromagnetic bcc Fe (space group Im-3m), antiferromagnetic δ-Mn (space group Im-3m, lower in r²SCAN than its usual form) and Si (space group Fd-3m)."]}}, {"method": "r²SCAN", "program": "VASP 6.6.1", "values": {"formation energy": -0.179, "cohesive energy": 4.49}, "magnetic_order": "antiferromagnetic", "notes_on_the_results": {"notes": ["Its formation energy is from ferromagnetic bcc Fe (space group Im-3m), antiferromagnetic δ-Mn (space group Im-3m, lower in r²SCAN than its usual form) and Si (space group Fd-3m)."]}}, {"method": "r²SCAN", "program": "ABINIT 10.8.3", "values": {"formation energy": -0.177}, "magnetic_order": "antiferromagnetic", "notes_on_the_results": {"notes": ["Its formation energy is from ferromagnetic bcc Fe (space group Im-3m), antiferromagnetic δ-Mn (space group Im-3m, lower in r²SCAN than its usual form) and Si (space group Fd-3m)."]}}, {"method": "r²SCAN+D3", "program": "our DFT code", "values": {"formation energy": -0.229}, "magnetic_order": "antiferromagnetic", "vCPU_hours": 0.85, "longest_run": "Our DFT code, r²SCAN+D3 single point (8 atoms, 512 k-points, spin-polarised, light settings): 2.2 min on 4 vCPUs (Intel Xeon)"}, {"method": "r²SCAN+D4", "program": "our DFT code", "values": {"formation energy": -0.215}, "magnetic_order": "antiferromagnetic", "vCPU_hours": 0.97, "longest_run": "Our DFT code, r²SCAN+D4 single point (8 atoms, 512 k-points, spin-polarised, light settings): 2.2 min on 4 vCPUs (Intel Xeon)"}, {"method": "r²SCAN+rVV10", "program": "our DFT code", "values": {"formation energy": -0.208, "cohesive energy": 4.74}, "magnetic_order": "antiferromagnetic", "vCPU_hours": 0.85, "longest_run": "Our DFT code, r²SCAN+rVV10 single point (8 atoms, 512 k-points, spin-polarised, light settings): 1.8 min on 4 vCPUs (Intel Xeon)", "notes_on_the_results": {"notes": ["Its formation energy is from ferromagnetic bcc Fe (space group Im-3m), antiferromagnetic δ-Mn (space group Im-3m, lower in r²SCAN+rVV10 than its usual form) and Si (space group Fd-3m)."]}}], "hybrid functionals": [{"method": "B3LYP", "program": "our DFT code", "values": {"formation energy": 0.066}, "magnetic_order": "ferrimagnetic", "vCPU_hours": 13, "H100_GPU_hours": 0.0077, "longest_run": "Our DFT code, B3LYP relaxation (8 atoms, 256 k-points, spin-polarised, 10 steps): 24 min on 16 vCPUs (AMD EPYC)"}, {"method": "HSE06", "program": "our DFT code", "values": {"formation energy": 0.007}, "magnetic_order": "antiferromagnetic", "vCPU_hours": 8.7, "H100_GPU_hours": 0.0077, "longest_run": "Our DFT code, HSE06 relaxation (8 atoms, 256 k-points, spin-polarised, 8 steps): 13 min on 16 vCPUs (Intel Xeon)"}, {"method": "HSEsol", "program": "our DFT code", "values": {"formation energy": -0.017}, "magnetic_order": "antiferromagnetic", "vCPU_hours": 8.3, "H100_GPU_hours": 0.0077, "longest_run": "Our DFT code, HSEsol relaxation (8 atoms, 256 k-points, spin-polarised, 9 steps): 12 min on 16 vCPUs (AMD EPYC)"}, {"method": "PBE0", "program": "our DFT code", "values": {"formation energy": 0.001}, "magnetic_order": "ferrimagnetic", "vCPU_hours": 14, "H100_GPU_hours": 0.0077, "longest_run": "Our DFT code, PBE0 relaxation (8 atoms, 256 k-points, spin-polarised, 9 steps): 16 min on 16 vCPUs (AMD EPYC)"}, {"method": "r²SCAN0", "program": "our DFT code", "values": {"formation energy": 0.036}, "magnetic_order": "antiferromagnetic", "vCPU_hours": 15, "H100_GPU_hours": 0.0077, "longest_run": "Our DFT code, r²SCAN0 relaxation (8 atoms, 256 k-points, spin-polarised, 9 steps): 14 min on 16 vCPUs (AMD EPYC)"}, {"method": "r²SCANh", "program": "our DFT code", "values": {"formation energy": 0.006}, "magnetic_order": "antiferromagnetic", "vCPU_hours": 12, "H100_GPU_hours": 0.0077, "longest_run": "Our DFT code, r²SCANh relaxation (8 atoms, 256 k-points, spin-polarised, 8 steps): 21 min on 16 vCPUs (Intel Xeon)"}], "the RPA": [{"method": "RPA", "program": "VASP 6.6.1", "structure_from": "r²SCAN", "magnetic_order_of_its_ground_state": "antiferromagnetic", "qualified_as": {"formation energy": "from α-Mn"}, "uncertainty_of_the_calculation": {"formation energy": 0.06, "cohesive energy": 0.31}, "notes": ["In our two tests on magnetic alloys the RPA was no surer than r²SCAN.", "The RPA's orbitals, r²SCAN's and not PBEsol's, were chosen here partly because they matched measured energies and volumes slightly better, in tests that may have included this crystal."], "values": {"formation energy": -0.21, "cohesive energy": 4.05}}]}, "without_a_value": [{"methods": ["optB86b-vdW in VASP"], "why": "It ran, and gave no value of this that we count. Its report says: Elemental Fe couldn't be calculated in optB86b-vdW, so there is no formation energy."}, {"methods": ["PBE+U in our DFT code"], "why": "Our set-up doesn't run it: PBE+U's Hubbard U and elements' energies were fitted to oxides, and don't hold in an alloy."}, {"methods": ["SCAN in VASP"], "why": "Our set-up doesn't run it."}, {"methods": ["r²SCAN-L in VASP"], "why": "Our set-up doesn't run it."}, {"methods": ["AFQMC on cohesion, on r²SCAN in our DFT code"], "why": "Our set-up doesn't run it: As it's set up here, AFQMC walks closed shells at one k-point, so it takes only an insulator without moments, and this crystal isn't one."}, {"methods": ["diffusion Monte Carlo on cohesion, on r²SCAN in our DFT code"], "why": "Our set-up doesn't run it: As it's set up here, diffusion Monte Carlo takes only an insulator without moments, and this crystal isn't one."}], "notes_on_the_results": {"notes_on_several_methods": [{"methods": ["BLYP", "PBE", "revPBE", "RPBE", "BEEF-vdW"], "note": "Its formation energy is from ferromagnetic bcc Fe (space group Im-3m), α-Mn (space group I-43m, taken as ferrimagnetic, unlike the real metal) and Si (space group Fd-3m)."}, {"methods": ["optB88-vdW", "PBE+D3", "rev-vdW-DF2", "revPBE+D3", "rVV10", "vdW-DF2", "OFR2", "revTPSS"], "note": "Its formation energy is from ferromagnetic bcc Fe (space group Im-3m), antiferromagnetic γ-Mn (space group I4/mmm, not its usual form) and Si (space group Fd-3m)."}, {"methods": ["LAK", "r²SCAN+D3", "r²SCAN+D4", "B3LYP", "HSE06", "HSEsol", "PBE0", "r²SCAN0", "r²SCANh"], "note": "Its formation energy is from ferromagnetic bcc Fe (space group Im-3m), antiferromagnetic δ-Mn (space group Im-3m, not its usual form) and Si (space group Fd-3m)."}, {"methods": ["B3LYP", "HSE06", "HSEsol", "PBE0", "r²SCAN0"], "note": "Its relaxed structure has space group R-3m."}]}}